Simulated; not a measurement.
{"formula": "Zr3NiPdAuZn3", "space_group": "P-6", "property": "optical response and colour of a metal", "method": {"name": "r²SCAN", "program": "dft", "known_error": "In our tests on 21 metals, its reflectance near 633 nm missed the measured one by 4 percentage points in the median, but by 19 to 28 in copper, TiN and AuAl₂, and in an earlier test by 38 in VN."}, "notes": ["The spectrum is that of independent particles, without local fields or spin–orbit coupling. The free electrons' damping isn't calculated, but taken as 0.1 eV. The transitions between bands are smeared by 0.1 eV, and their lifetimes, which would smooth peaks and dips, are left out.", "A reflectance is a flat surface's at normal incidence, and the colour is that of its mirror reflection in daylight. They and ε are means over polarisations. The film is free-standing and has that mean ε, and the sunlight is AM1.5G. The sphere is far smaller than the wavelength, and a value for a range is a mean over photon energy.", "The lowest plasmon is taken as the first energy at which ε₁ rises through zero with an ε₂ under 2, or under 5 if that zero is sharp. The strongest peak of energy loss can lie far higher. Over 8 eV ε₁ often grazes zero, so the plasmon can be many eV wide, and another zero could have counted. Its energy hasn't been tested against measurement."], "values": {"unscreened_plasma_energy_of_free_electrons_eV": 3.11, "least_unscreened_plasma_energy_over_polarisations_eV": 2.14, "polarisation_of_plasmon_and_onset": "along c", "lowest_plasmon_eV": 13.66, "interband_onset_eV": null, "reflectance_percent": {"450 nm": 54, "550 nm": 57, "633 nm": 61, "650 nm": 61}, "permittivity_at_633_nm": {"ε1": -0.86, "ε2": 31}, "interband_ε2": {"0.5 eV": 78, "0.75 eV": 33, "1 eV": 26, "1.25 eV": 24, "1.5 eV": 25, "2 eV": 29, "3 eV": 14, "5 eV": 8.4}, "plasmonic_quality_−ε1/ε2_at_633_nm": 0.03, "colour_CIELAB": {"L*": 81, "a*": 0, "b*": 4, "C*": 4}, "sunlight_absorbed_by_an_opaque_piece_percent": 42, "daylight_through_a_10_nm_film_percent": 18, "width_of_hyperbolic_range_eV": 0.0, "absorption_of_a_small_sphere_in_water_um2_per_um3": {"400 to 700 nm": 14, "700 to 1350 nm": 4.8}, "mean_interband_ε2_from_800_to_2500_nm": 33}, "structure": {"cell": {"a": 7.133, "c": 3.46}, "sites": [["Zr", "3j", 0.0662, 0.3199, 0], ["Ni", "1b", 0, 0, 0.5], ["Pd", "1d", "1/3", "2/3", 0.5], ["Au", "1e", "2/3", "1/3", 0], ["Zn", "3k", 0.3886, 0.3282, 0.5]], "relaxed_in": "r²SCAN", "starting_structure": "a calculated one from the Open Quantum Materials Database"}, "ground_state": {"method": "r²SCAN", "program": "dft", "energy_above_hull_meV_per_atom": 8, "magnetic_order": "none"}, "notes_on_the_results": {"notes": ["The free electrons' plasma energy is 3.11 eV (2.1 across c and 4.5 along c). The plasmon is given for light polarised along c, where the crystal conducts best. That polarisation's ε₁ first rises through zero at 1.32 eV, but with an ε₂ of 20 that is too damped to count as a plasmon. The lowest zero that is sharp, or has little loss, is the plasmon at 13.66 eV.", "Up to 8 eV, the mean ε₂ of the transitions between bands has a local peak of 33 at 1.9 eV. For light polarised along c, the ε₂ of the transitions between bands is already over 1 at 0.3 eV, the lowest energy that is looked at, so no onset is given. A clear window, in which it stays under 1 just above the plasmon, is looked for only where the plasmon lies under 5 eV.", "At 633 nm, by axis, ε is 0.72 + 34i across c and −4.0 + 25i along c.", "The absorption of a small sphere of it in water has no strong, clear peak between 0.5 and 5 eV, but rises to 56 μm² per μm³ by 5 eV. The sphere's plasmon needs ε₁ near −3.5 and a small ε₂.", "From 0.81 eV to 1.32 eV, ε₁ is negative for one polarisation and positive for another, and that is the widest of several such stretches. But to count as hyperbolic it has to be larger in size than ε₂ in both, and no such range is 0.05 eV wide. Within that stretch it comes nearest at 1.12 eV, where ε is 8.5 + 25i across c and −7.1 + 22i along c."]}, "run_times": {"this_property": ["r²SCAN single point with independent-particle optics (9 atoms, 468 k-points, 137 bands, k·p interpolation between the k-points): 2.5 min on 4 vCPUs (Intel Xeon)."]}}